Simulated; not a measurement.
{"material": "amorphous SiO₂/largely crystalline HfO₂ with an oxide layer of Ce, at 10.9×10¹⁴ cations/cm²", "family": "thinner and thicker dipole layers between amorphous silica and largely crystalline hafnia", "design": {"dopant": "Ce", "codopant": null, "share": 50, "cations": 12}, "added_cations_1e14_per_cm2": {"Ce": 10.88}, "method": "Learned potentials made this structure. NEP89 quenched the two films, and PET-MAD relaxed them, and then, with every mass set to 25 u, melted the middle of the stack at 5000 K, held it at 3200 K for 4.5 ps, cooled it to 1400 K in 9 ps and then to 100 K, and relaxed it. r²SCAN at 500 eV (PAW, Γ point, dipole correction) then relaxed it for up to 12 steps, towards 0.12 eV/Å. Atoms tagged 0 stayed where the potentials put them, and those tagged 2 moved as one body. The undoped stacks' and crystalline oxides' values were calculated beforehand in the DFT code, with the same PAW files. A threshold shift is the vacuum step of a blank, which is the same stack with a layer of HfO₂, less this stack's. The blank's layer has as many cations as this one. What HSE06 adds to the blank is taken from a blank with eight. No cell was tested for whether bonds still join the silica to the hafnia.", "check_against_measurements": "At this dose the method failed its check. With La, Al and Y, mean shifts from the blank were 0.37 V off, where predicting no shift gives 0.29, though the three came out in the measured order. From the stack with no layer, which wasn't the check's zero, they were 0.20 V off. The measured values were interpolated or scaled from other doses, and the other elements and quantities are unchecked at this one. No measured shift was compared for Ce.", "limits": "There is no silicon channel, gate metal or fixed charge, and the layer was put at the interface by hand. The potentials have no explicit long-range electrostatics. PET-MAD's energies favour large dipoles more than r²SCAN's do, so it probably exaggerates differences between layers. The slab's free faces can set its gap. The melt's height is fixed by an assumed volume for each oxide, which the added thickness mostly repeats.", "note": "This is one small glass. Its step scatters from glass to glass by 0.6 to 1.2 V, depending on the layer, so only the mean of many is a prediction. A state's shares are as the DFT code divides it among the atoms, and another division would give other shares.", "zero_of_the_shifts": "The blank only adds HfO₂ to HfO₂, which should shift nothing, yet its vacuum step lies 0.41 ± 0.05 V from that of the stack with no layer, for an unknown cause. So the zero of these shifts is unsure by about that much, and those from the blank were mostly more negative than the measured ones.", "threshold_shift_of_all_cells_V": {"mean": -0.742, "standard_error": 0.063, "cells": 125, "mean_from_the_stack_with_no_layer": -0.341}, "r2SCAN": {"vacuum_step_hafnia_less_silica_eV": 0.689, "slab_gap_eV": 0.674, "highest_filled_state_shares": {"O": 0.95, "Si": 0.0, "Hf": 0.04, "Ce": 0.0}, "lowest_empty_state_shares": {"O": 0.03, "Si": 0.0, "Hf": 0.0, "Ce": 0.97}, "threshold_shift_V": -3.48, "largest_force_left_eV_per_angstrom": 0.06, "dopants": {"Ce": {"effective_coordination_number": 5.13, "oxygen_bond_angstrom": 2.223, "share_of_its_oxygens_on_Si": 0.32, "share_of_its_oxygens_on_Hf": 0.51}}, "Si_O_Si_bridges": 40, "oxygens_on_one_Si": 16, "O_O_bonds": 0}, "structure_from_the_learned_potentials": {"cell_angstrom": [10.5, 10.5, 31.0], "elements": "O O O O O O Si O O O O Si O Si O O O O O O Si Si O O O Si O O Si Si O O Si O O O Si Si O O O Si O Si O Si O O O O O Si Si Si O O Si Si O Si O Si O Si O O O Si O O O Si O Hf Hf O O Hf O Hf Hf O O Hf O O Hf O O O O O Hf Hf Hf O O O O O O Hf O Hf O O O Hf O Hf O Hf Hf Hf O O Hf O O O O O O Hf O O O O O O O O Hf O O O Hf Hf O O Hf Hf O O O O Ce O O Ce O O O O Ce O O O Ce Ce O O Ce O O O Ce Ce O O O Ce O O O O O Ce Ce Ce", "tags": "011100101001001010101011100101000010110010110100011001110010010011011101122211221122222221111111222122221222111221111121211112221121122121222111111111111111111111111111111111111111", "positions_angstrom": [[5.513, 0.102, 5.514], [9.511, 0.792, 9.809], [2.291, 5.377, 12.897], [5.727, 7.169, 10.592], [1.048, 9.253, 6.277], [4.401, 6.578, 8.402], [4.344, 3.524, 9.668], [0.268, 1.223, 5.472], [5.547, 0.529, 12.459], [9.171, 1.807, 7.459], [7.974, 6.078, 5.344], [3.822, 8.221, 18.29], [6.774, 4.021, 6.323], [9.333, 6.546, 8.086], [7.256, 8.036, 14.421], [2.059, 8.61, 8.591], [9.926, 8.832, 10.683], [5.366, 3.629, 8.404], [9.35, 6.463, 9.692], [2.837, 3.448, 8.964], [4.965, 7.795, 9.328], [8.251, 4.642, 6.123], [4.451, 4.799, 10.681], [5.853, 5.911, 12.843], [6.997, 5.004, 10.544], [6.03, 10.327, 8.528], [4.247, 4.987, 6.36], [6.387, 0.233, 10.014], [10.263, 1.562, 8.611], [2.434, 8.767, 10.171], [8.074, 7.434, 7.531], [4.642, 2.486, 6.105], [9.298, 1.867, 5.839], [9.106, 3.44, 5.401], [9.522, 3.674, 11.761], [2.879, 0.58, 6.013], [5.972, 1.355, 11.164], [1.514, 6.061, 11.693], [4.71, 0.629, 7.987], [7.489, 8.835, 5.418], [2.422, 1.028, 13.202], [4.408, 0.924, 6.397], [2.125, 7.428, 11.013], [1.667, 0.896, 11.83], [7.22, 0.104, 7.474], [5.72, 5.663, 11.284], [5.75, 8.758, 8.291], [9.016, 5.047, 7.512], [2.831, 7.26, 6.457], [1.769, 2.352, 11.096], [1.992, 10.177, 10.803], [1.318, 0.357, 6.393], [1.547, 7.996, 7.183], [1.564, 3.481, 9.974], [7.647, 3.564, 14.208], [1.344, 4.976, 10.468], [7.268, 7.373, 6.098], [4.265, 6.544, 6.78], [4.73, 2.208, 10.52], [5.257, 3.793, 6.792], [1.049, 0.831, 7.93], [9.098, 1.507, 16.728], [5.643, 7.14, 6.138], [7.098, 10.354, 5.862], [7.262, 2.309, 11.358], [4.036, 8.868, 10.096], [0.276, 7.023, 7.466], [9.473, 10.32, 11.178], [3.61, 2.206, 20.14], [0.22, 3.043, 9.118], [8.124, 0.929, 5.2], [9.431, 7.327, 11.127], [0.42, 4.76, 20.199], [0.344, 1.939, 25.369], [0.345, 7.194, 25.367], [5.597, 3.092, 25.79], [7.311, 9.824, 20.109], [3.463, 4.998, 17.614], [9.098, 8.344, 25.792], [9.095, 9.779, 24.263], [0.326, 0.924, 21.649], [9.106, 10.048, 22.065], [2.089, 8.341, 25.793], [7.344, 7.195, 25.372], [7.344, 0.69, 23.782], [3.844, 0.69, 23.78], [2.095, 4.528, 24.27], [5.595, 8.343, 25.8], [9.095, 5.901, 25.741], [5.465, 7.341, 22.015], [5.554, 4.783, 22.019], [3.795, 7.604, 19.892], [5.572, 8.733, 20.56], [2.032, 8.818, 20.468], [7.419, 0.844, 21.585], [5.037, 1.701, 18.124], [7.348, 3.416, 23.976], [3.844, 5.941, 23.785], [0.348, 5.932, 23.788], [3.891, 10.05, 20.368], [0.346, 3.407, 23.978], [3.844, 7.192, 25.372], [5.592, 0.652, 25.737], [2.093, 9.777, 24.262], [2.028, 10.039, 22.126], [0.344, 8.656, 23.969], [2.097, 5.899, 25.742], [5.596, 4.532, 24.266], [4.675, 9.025, 13.904], [3.844, 0.966, 21.753], [6.71, 7.089, 19.93], [5.594, 9.78, 24.268], [9.098, 4.53, 24.269], [7.286, 5.999, 21.631], [2.359, 3.427, 18.331], [9.073, 4.903, 22.152], [2.063, 3.542, 20.535], [5.695, 10.032, 22.167], [2.092, 3.089, 25.798], [4.476, 2.687, 14.114], [3.845, 3.415, 23.981], [7.471, 4.677, 20.006], [2.136, 4.812, 22.162], [3.821, 6.152, 21.654], [5.651, 1.997, 21.732], [9.093, 0.649, 25.736], [3.845, 8.663, 23.983], [0.344, 0.682, 23.784], [5.462, 4.491, 18.031], [9.11, 2.066, 21.587], [7.343, 5.942, 23.788], [0.359, 3.347, 14.538], [9.244, 8.72, 20.081], [9.095, 3.091, 25.795], [5.593, 5.901, 25.74], [2.141, 7.314, 21.874], [7.345, 1.946, 25.365], [0.249, 6.171, 21.631], [7.344, 8.663, 23.981], [2.093, 0.647, 25.734], [3.844, 1.942, 25.366], [10.408, 4.374, 16.307], [1.752, 4.944, 16.284], [8.93, 7.328, 21.513], [0.002, 6.553, 12.06], [10.323, 2.434, 17.243], [6.412, 8.776, 12.766], [2.045, 2.084, 22.041], [8.19, 10.331, 12.101], [6.604, 0.404, 17.874], [3.63, 4.923, 19.989], [3.636, 6.951, 17.366], [0.65, 2.124, 19.922], [8.753, 0.209, 17.633], [2.57, 1.285, 18.1], [9.197, 1.103, 15.162], [7.32, 1.92, 19.718], [8.675, 7.855, 18.364], [2.558, 3.76, 14.391], [4.252, 0.522, 14.404], [2.802, 1.348, 16.162], [8.086, 7.337, 11.949], [9.258, 3.342, 19.656], [0.359, 10.052, 20.095], [0.071, 0.621, 12.122], [2.565, 9.249, 18.323], [6.012, 3.32, 15.836], [7.468, 6.224, 18.019], [4.12, 4.419, 15.828], [9.217, 4.84, 17.941], [9.523, 5.825, 15.278], [7.858, 5.96, 14.11], [6.845, 5.482, 15.969], [7.747, 2.439, 16.988], [5.305, 8.911, 18.27], [5.912, 0.922, 15.715], [0.458, 7.543, 20.064], [8.439, 3.669, 10.124], [5.553, 3.351, 19.952], [9.037, 2.219, 13.409]]}, "structure_after_r2SCAN": {"cell_angstrom": [10.5, 10.5, 31.0], "elements": "O O O O O O Si O O O O Si O Si O O O O O O Si Si O O O Si O O Si Si O O Si O O O Si Si O O O Si O Si O Si O O O O O Si Si Si O O Si Si O Si O Si O Si O O O Si O O O Si O Hf Hf O O Hf O Hf Hf O O Hf O O Hf O O O O O Hf Hf Hf O O O O O O Hf O Hf O O O Hf O Hf O Hf Hf Hf O O Hf O O O O O O Hf O O O O O O O O Hf O O O Hf Hf O O Hf Hf O O O O Ce O O Ce O O O O Ce O O O Ce Ce O O Ce O O O Ce Ce O O O Ce O O O O O Ce Ce Ce", "tags": "011100101001001010101011100101000010110010110100011001110010010011011101122211221122222221111111222122221222111221111121211112221121122121222111111111111111111111111111111111111111", "positions_angstrom": [[5.513, 0.102, 5.514], [9.499, 0.812, 9.813], [2.224, 5.323, 12.87], [5.716, 7.17, 10.575], [1.048, 9.253, 6.277], [4.401, 6.578, 8.402], [4.337, 3.521, 9.658], [0.268, 1.223, 5.472], [5.506, 0.558, 12.466], [9.171, 1.807, 7.459], [7.974, 6.078, 5.344], [3.479, 8.44, 18.198], [6.774, 4.021, 6.323], [9.333, 6.546, 8.086], [7.186, 7.993, 14.351], [2.059, 8.61, 8.591], [9.87, 8.846, 10.671], [5.366, 3.629, 8.404], [9.337, 6.468, 9.686], [2.837, 3.448, 8.964], [4.957, 7.8, 9.321], [8.251, 4.642, 6.123], [4.419, 4.809, 10.647], [5.77, 5.886, 12.808], [6.973, 4.996, 10.522], [6.03, 10.327, 8.528], [4.247, 4.987, 6.36], [6.375, 0.234, 10.017], [10.263, 1.562, 8.611], [2.428, 8.755, 10.176], [8.074, 7.434, 7.531], [4.642, 2.486, 6.105], [9.298, 1.867, 5.839], [9.106, 3.44, 5.401], [9.534, 3.647, 11.811], [2.879, 0.58, 6.013], [5.952, 1.357, 11.168], [1.484, 6.048, 11.676], [4.71, 0.629, 7.987], [7.489, 8.835, 5.418], [2.346, 1.082, 13.19], [4.408, 0.924, 6.397], [2.134, 7.406, 11.001], [1.619, 0.896, 11.812], [7.22, 0.104, 7.474], [5.688, 5.661, 11.249], [5.75, 8.758, 8.291], [9.016, 5.047, 7.512], [2.831, 7.26, 6.457], [1.719, 2.327, 11.039], [1.971, 10.161, 10.812], [1.318, 0.357, 6.393], [1.547, 7.996, 7.183], [1.547, 3.486, 9.947], [7.553, 3.506, 14.197], [1.296, 4.981, 10.429], [7.268, 7.373, 6.098], [4.265, 6.544, 6.78], [4.714, 2.21, 10.514], [5.257, 3.793, 6.792], [1.049, 0.831, 7.93], [8.942, 1.526, 16.833], [5.643, 7.14, 6.138], [7.098, 10.354, 5.862], [7.244, 2.314, 11.339], [4.031, 8.871, 10.098], [0.276, 7.023, 7.466], [9.428, 10.332, 11.184], [3.29, 2.43, 20.057], [0.208, 3.057, 9.084], [8.124, 0.929, 5.2], [9.394, 7.336, 11.118], [0.107, 5.016, 20.123], [-0.008, 2.17, 25.283], [-0.008, 7.425, 25.282], [5.245, 3.323, 25.705], [6.941, 10.022, 20.039], [3.2, 5.205, 17.572], [8.746, 8.575, 25.706], [8.743, 10.01, 24.178], [-0.001, 1.15, 21.591], [8.764, 10.263, 21.954], [1.737, 8.573, 25.708], [6.992, 7.426, 25.287], [6.992, 0.921, 23.697], [3.491, 0.921, 23.695], [1.742, 4.759, 24.185], [5.242, 8.574, 25.714], [8.742, 6.132, 25.655], [5.098, 7.581, 21.945], [5.206, 5.015, 21.899], [3.442, 7.834, 19.786], [5.206, 8.942, 20.485], [1.683, 9.055, 20.379], [7.069, 1.054, 21.538], [4.764, 1.994, 17.985], [6.996, 3.647, 23.89], [3.492, 6.172, 23.7], [-0.005, 6.164, 23.702], [3.54, 10.305, 20.24], [-0.006, 3.638, 23.893], [3.492, 7.423, 25.286], [5.239, 0.883, 25.652], [1.741, 10.008, 24.176], [1.7, 10.27, 22.036], [-0.008, 8.888, 23.883], [1.745, 6.13, 25.656], [5.244, 4.763, 24.181], [4.601, 9.046, 13.85], [3.503, 1.186, 21.676], [6.303, 7.284, 19.825], [5.242, 10.011, 24.182], [8.746, 4.761, 24.184], [6.944, 6.252, 21.549], [2.055, 3.605, 18.243], [8.728, 5.137, 22.04], [1.726, 3.766, 20.465], [5.324, 10.259, 22.071], [1.74, 3.32, 25.713], [4.398, 2.748, 14.118], [3.492, 3.646, 23.896], [7.159, 4.919, 19.922], [1.814, 5.041, 22.072], [3.464, 6.376, 21.576], [5.306, 2.228, 21.678], [8.741, 0.88, 25.65], [3.493, 8.894, 23.897], [-0.008, 0.914, 23.698], [5.197, 4.754, 17.99], [8.758, 2.279, 21.566], [6.991, 6.173, 23.702], [0.145, 3.303, 14.576], [8.928, 9.001, 19.951], [8.742, 3.322, 25.71], [5.24, 6.132, 25.654], [1.793, 7.552, 21.771], [6.992, 2.177, 25.279], [-0.106, 6.423, 21.54], [6.991, 8.895, 23.896], [1.741, 0.878, 25.649], [3.491, 2.173, 25.281], [10.221, 4.427, 16.316], [1.537, 5.072, 16.218], [8.566, 7.568, 21.36], [-0.018, 6.572, 12.032], [10.158, 2.503, 17.234], [6.318, 8.783, 12.744], [1.725, 2.322, 21.974], [8.148, 10.34, 12.1], [6.368, 0.576, 17.922], [3.283, 5.159, 19.867], [3.368, 7.158, 17.261], [0.293, 2.383, 19.907], [8.591, 0.318, 17.854], [2.465, 1.512, 18.028], [9.044, 1.013, 15.29], [6.976, 2.128, 19.689], [8.31, 8.042, 18.286], [2.44, 3.719, 14.434], [4.15, 0.553, 14.414], [2.679, 1.652, 16.009], [8.036, 7.304, 11.909], [8.927, 3.563, 19.693], [0.054, 10.302, 20.018], [0.032, 0.611, 12.126], [2.216, 9.459, 18.195], [5.822, 3.413, 15.853], [7.182, 6.356, 17.976], [3.9, 4.51, 15.818], [8.947, 4.957, 17.856], [9.427, 5.836, 15.183], [7.77, 5.918, 14.026], [6.692, 5.441, 15.876], [7.575, 2.466, 16.987], [4.932, 9.191, 18.17], [5.759, 0.925, 15.745], [0.109, 7.793, 19.964], [8.472, 3.682, 10.214], [5.239, 3.601, 19.926], [8.97, 2.154, 13.547]]}, "run_times": ["melt and quench of 2 cells with the learned potential PET-MAD, 64 runs (180 atoms): 2,544 to 5,465 s each on 4 vCPUs (AMD EPYC, Intel Xeon).", "r²SCAN relaxation, 127 runs (180 atoms): 558 to 12,392 s each on 16 vCPUs (AMD EPYC, Intel Xeon).", "HSE06 single point, 4 runs (180 atoms): 775 to 987 s each on 16 vCPUs (AMD EPYC, Intel Xeon)."]}